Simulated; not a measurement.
{"formula": "La5IrIn2", "space_group": "Pbam", "property": "relaxed structure and formation energy", "method": {"name": "r²SCAN", "program": "dft", "known_error": "On alloys and other crystals with few anions or none in our tests, it missed measured formation enthalpies by 0.05 eV per atom and volumes by 1.5% on average. Its competing phases and elements may have used any of our builds. Put on one zero, their energies agreed within 0.13 meV per atom in nine of ten, but about one magnetic run in fifty ended in another state."}, "notes": ["A learned potential took the relaxation's first steps, and DFT finished it. No distortion of lower symmetry was looked for, except any that an order of spins or orbitals brings, so the crystal may be unstable against one.", "The values with spin–orbit coupling rest on a further run, with no atom moved. All the others leave it out.", "The hull is built from a list of measured and predicted phases of these elements, in the same method. Most of those were relaxed by a learned potential and then loosely by DFT, which in a few left the potential's cell as it was.", "In our tests the cohesive energies of 22 transition metals missed by 0.4 eV per atom on average, and a compound carries its elements' errors in proportion.", "The states at the Fermi level are averaged over about 0.1 eV.", "A label such as La1 counts that element's sites, in the structure's order.", "The formation energy is relative to double hcp La, fcc Ir and tetragonal In."], "structure": {"cell": {"a": 8.291, "b": 12.696, "c": 4.922}, "sites": [["La", "2a", 0, 0, 0], ["La", "4g", 0.1343, 0.3016, 0], ["La", "4h", 0.1843, 0.5703, 0.5], ["Ir", "2c", 0, 0.5, 0], ["In", "4h", 0.0766, 0.8319, 0.5]], "relaxed_in": "r²SCAN", "before_relaxation": {"source": "a calculated one from the Alexandria database", "space_group": "Pbam", "cell": {"a": 8.262, "b": 12.659, "c": 4.926}, "sites": [["La", "2a", 0, 0, 0], ["La", "4g", 0.1349, 0.2991, 0], ["La", "4h", 0.1841, 0.5693, 0.5], ["Ir", "2c", 0, 0.5, 0], ["In", "4h", 0.0774, 0.8322, 0.5]]}}, "values": {"formation_energy_eV_per_atom": -0.623, "energy_above_hull_meV_per_atom": 2, "cohesive_energy_eV_per_atom": 4.57, "band_gap_eV": 0.0, "states_at_fermi_level_per_eV_per_atom": 0.94, "unenhanced_sommerfeld_coefficient_mJ_per_K2_per_mol_of_atoms": 2.21, "density_g_per_cm3": 7.16, "volume_Å3_per_atom": 32.38, "magnetic_order": "none", "formation_energy_with_spin_orbit_eV_per_atom": -0.621, "band_gap_with_spin_orbit_eV": 0.0, "states_at_fermi_level_with_spin_orbit_per_eV_per_atom": 0.93, "dimensions_of_bonding": 3, "is_polar": false, "nearest_neighbours_Å": {"La–Ir": 2.75, "La–In": 3.32}, "neighbours": {"La1": "4 In at 3.32 Å and 8 La (4 at 3.70, 2 at 3.94 and 2 at 3.99 Å)", "La2": "1 Ir at 2.75 Å, 4 In at 3.46 Å and 4 La (1 at 3.94, 2 at 3.96 and 1 at 3.99 Å)", "La3": "2 Ir at 3.03 Å (109° apart), 3 In (1 at 3.44, 1 at 3.48 and 1 at 3.62 Å) and 5 La (1 at 3.54, 2 at 3.70 and 2 at 3.96 Å)", "Ir": "6 La (2 at 2.75 and 4 at 3.03 Å) [octahedron, uneven bonds, angles 71 to 109°]", "In": "9 La at 3.32 to 3.62 Å"}, "lowest_mixture_of_other_formulas": [{"formula": "La8IrIn3", "space_group": "P6_3mc", "share_of_atoms": 0.5, "formation_energy_eV_per_atom": -0.574, "structure_is_by_analogy": true}, {"formula": "La5Ir2In", "space_group": "I4/mcm", "share_of_atoms": 0.333, "formation_energy_eV_per_atom": -0.686, "structure_is_by_analogy": true}, {"formula": "LaIn", "space_group": "I4/mmm", "share_of_atoms": 0.167, "formation_energy_eV_per_atom": -0.66, "structure_is_from": "our own calculations"}], "energy_above_that_mixture_meV_per_atom": 2}, "notes_on_the_results": {"notes": ["Another structure of this formula, one built by analogy with a form of La₅IrSb₂, in space group Pnma, lies 4 meV per atom below the crystal, which counts as a tie, and has nearly the same volume.", "No lower state came from starting with parallel or opposed spins. The relaxation ended with a net 0.18 μB in its cell of 16 atoms, which counts as only a trace, so the final run had no spin."]}, "run_times": {"relaxation_and_ground_state": ["The learned potential PET-MAD, first guess at the structure, which DFT may not use (16 atoms): 12 s on 4 vCPUs (AMD EPYC).", "r²SCAN single point, 2 runs (16 atoms): 27 s (60 k-points, light settings) and 38 s (24 k-points, spin-polarised) on 4 vCPUs (AMD EPYC).", "r²SCAN single point, 12 runs (16 atoms): from 16 s to 45 s (both of those: 60 k-points, spin-polarised, light settings) on 16 vCPUs (AMD EPYC), summing to 4.4 min.", "r²SCAN relaxation, 2 runs (16 atoms, 72 k-points, spin-polarised, 6 steps): 1.8 min each on 16 vCPUs (AMD EPYC).", "r²SCAN single point with band energies (16 atoms, 96 k-points, bands at 102 k-points): 36 s on 16 vCPUs (AMD EPYC).", "r²SCAN single point with density of states (16 atoms, 54 k-points, 432-point k-mesh for the density of states): 29 s on 16 vCPUs (AMD EPYC).", "r²SCAN+SOC single point with density of states (16 atoms, 54 k-points, 432-point k-mesh for the density of states): 2.2 min on 16 vCPUs (AMD EPYC).", "Together these used 3.1 vCPU-hours."]}}